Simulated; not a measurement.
{"formula": "Ag2CdSiTe4", "space_group": "I-42m", "property": "point defect", "of": {"defect": "Sr on Ag's site"}, "method": {"name": "r²SCAN+rVV10 supercell at one k-point, searched from several starting structures in PBEsol, corrected for its size, and set against HSE06's band edges", "program": "VASP 6.6.1, with our DFT code for the band edges and the permittivity, and pydefect 0.10.1 for the correction", "known_error": "Twenty donors' levels were 0.15 eV from measured ones on average, but the seven deeper than 0.1 eV were 0.4 off and the worst 1.4; formation energies were 0.5 eV off for Schottky and Frenkel pairs, nearly all in halides, and a like calculation of neutral oxygen vacancies was 0.8 eV off."}, "notes": ["Charges from +1 to −1 were calculated, in a supercell of 48 atoms whose images lie 11.7 Å apart. There, at one mean-value k-point, away from Γ, VASP relaxed nine defect structures with PBEsol, and then, with r²SCAN+rVV10, the best at each charge that the defect held. A relaxation stops, often at its first step in the second functional, once it is predicted to gain under 4 meV more in the first or 8 meV in the second, and that gain is counted. One that runs out of steps may have up to 50 meV left. The size correction (after Kumagai and Oba) uses a static permittivity of 11.0 to 12.1 by axis.", "Only the nearest neighbours are listed, so longer bonds may be left out.", "The remaining notes are on the crystal's structure and ground state.", "r²SCAN+rVV10 puts Cu's and Ag's filled d levels too high, so such a compound's gap is typically 0.6 to 1.1 eV too narrow, and can close.", "With spin–orbit coupling a gap in r²SCAN+rVV10 is usually too narrow, so it needn't be nearer the real one than the gap without."], "structure": {"cell": {"a": 6.269, "c": 12.613}, "sites": [["Ag", "4d", 0, 0.5, 0.25], ["Cd", "2a", 0, 0, 0], ["Si", "2b", 0, 0, 0.5], ["Te", "8i", 0.2276, 0.2276, 0.3785]], "relaxed_in": "r²SCAN+rVV10", "starting_structure": "a calculated one, made by putting other elements into a structure from the Materials Project or the Crystallography Open Database and relaxing it with the learned potential PET-OMat"}, "values": {"host_band_gap_eV": 1.11, "stable_charges": [1, 0], "transition_levels": [{"charges": "+1/0", "above_valence_band_eV": 1.1, "below_conduction_band_eV": 0.01, "kind": "shallow donor"}], "formation_energy_with_fermi_level_at_valence_band_top_eV": {"+1": 1.24, "0": 2.34, "-1": 3.8}, "formation_energy_with_fermi_level_in_mid_gap_eV": 1.79, "growth_for_these_energies": {"favours_the_defect": "most", "chemical_potentials_from_elements_at_0_K_eV": {"Sr": -4.07, "Ag": -0.12}, "in_equilibrium_with": ["the phases into which the crystal would decompose, in its place", "solid CdTe from the Materials Project", "solid Ag₈SiTe₆ from Alexandria", "solid Si₂Te₃ from our own calculations", "solid SrTe from the Materials Project"]}}, "ground_state": {"method": "r²SCAN+rVV10", "program": "our DFT code", "energy_above_hull_meV_per_atom": 13, "magnetic_order": "none"}, "notes_on_the_results": {"notes": ["Aligned by the mean electrostatic potential, HSE06's valence-band top lies 0.29 eV below r²SCAN+rVV10's, and its conduction-band bottom 0.19 eV above r²SCAN+rVV10's, whose gap is 0.64 eV with the supercell's settings. These values leave out spin–orbit coupling, which narrows the ground state's gap by 0.19 eV. Unless it is said below, a deep level stays put while those edges move, so its depth changes by that edge's shift.", "The level (+1/0) is shallow: no deeper state of its electron was found by a search that began in PBEsol, and a hydrogen-like model with a calculated band mass of 0.12 free-electron masses binds it by roughly 0.012 eV. No negative state was found to be stable in the gap (though the crossing (+1/−1) lies only 0.17 eV inside the conduction band).", "At a charge of +1, it has 4 Te at 3.10 Å, where Ag had 4 Te at 2.75 Å.", "At a charge of −1 it or the atoms near it can rearrange, but the best such structure that was found misses being stable by 0.36 eV where it comes nearest: it has 5 Te at 3.11 to 3.36 Å, 1 Ag at 3.22 Å and 1 Cd at 3.68 Å, where Ag had 4 Te at 2.75 Å, and lies 1.3 Å off the site, and 4 Te atoms have moved 0.7 to 0.9 Å off their sites.", "These energies put the crystal 13 meV per atom above its competing phases of other formulas, which is within the functional's error, so it is taken as level with them, which narrows the chemical potentials' range or fixes them.", "At a charge of −1 the extra electrons spread widely from each of the search's usual starting structures that settled in PBEsol, whose conduction band lies too low. So four distorted starting structures were relaxed again at a k-point where that band lies 0.32 eV higher. The lowest structure that kept those electrons localised was relaxed in r²SCAN+rVV10 at the usual k-point, and kept them there too."]}, "run_times": {"this_property": ["Our DFT code, r²SCAN single point, 2 runs (8 atoms): 8 s (36 k-points) and 8 s (147 k-points) on 4 vCPUs (AMD EPYC).", "Our DFT code, r²SCAN single point with band energies, 5 runs (8 atoms): from 7 s (5×5×5 k-mesh, bands at 11 k-points) to 16 s (5×5×5 k-mesh, bands at 61 k-points) on 4 vCPUs, summing to 55 s.", "Our DFT code, HSE06 single point with band energies (8 atoms, 75 k-points, bands at 2 k-points): 79 s on 16 vCPUs (AMD EPYC).", "Our DFT code, HSE06 single point (8 atoms, 75 k-points): 25 s on 16 vCPUs (Intel Xeon 6975P-C).", "Our DFT code, r²SCAN DFPT Γ-point phonons, permittivity and Born charges with their ground state (8 atoms, 147 k-points, further k-points of its own for the field's response): 4.5 min on 4 vCPUs (Intel Xeon 6975P-C).", "pydefect, finite-size charge corrections, 12 runs: 2 to 3 s each on 4 vCPUs (AMD EPYC), summing to 33 s.", "Its runs, timed or not, include those on the perfect crystal, and any on an element, but not those behind its hull of competing phases."]}}